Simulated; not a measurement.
{"material": "amorphous SiO₂/largely crystalline HfO₂ with an oxide layer of Gd, at 10.9×10¹⁴ cations/cm²", "family": "thinner and thicker dipole layers between amorphous silica and largely crystalline hafnia", "design": {"dopant": "Gd", "codopant": null, "share": 50, "cations": 12}, "added_cations_1e14_per_cm2": {"Gd": 10.88}, "method": "Learned potentials made this structure. NEP89 quenched the two films, and PET-MAD relaxed them, and then, with every mass set to 25 u, melted the middle of the stack at 5000 K, held it at 3200 K for 4.5 ps, cooled it to 1400 K in 9 ps and then to 100 K, and relaxed it. r²SCAN in VASP at 420 eV (PAW, Γ point, dipole correction) then relaxed it for up to 12 steps, towards 0.12 eV/Å. Atoms tagged 0 stayed where the potentials put them, and those tagged 2 moved as one body. A threshold shift is the vacuum step of a blank, which is the same stack with a layer of HfO₂, less this stack's. The learned potential is poor for open 4f shells, so it melted Y in place of Gd, and only the DFT relaxation tells the two apart. There Gd is trivalent, with its 4f electrons held in the core, so their levels are left out of the gap. Our DFT code has no PAW file of Eu, Gd or Yb with 4f in the core, so VASP calculated these cells. The undoped ones are our DFT code's. The blank's layer has as many cations as this one. What HSE06 adds to the blank is taken from a blank with eight. No cell was tested for whether bonds still join the silica to the hafnia.", "check_against_measurements": "At this dose the method failed its check. With La, Al and Y, mean shifts from the blank were 0.37 V off, where predicting no shift gives 0.29, though the three came out in the measured order. From the stack with no layer, which wasn't the check's zero, they were 0.20 V off. The measured values were interpolated or scaled from other doses, and the other elements and quantities are unchecked at this one. Measured with Gd alone, in other stacks: about −0.35 V from a cap of unknown dose, though +0.11 V without the gate's silicon overlayer (Caraveo-Frescas et al., Applied Physics Letters, 2012).", "limits": "There is no silicon channel, gate metal or fixed charge, and the layer was put at the interface by hand. The potentials have no explicit long-range electrostatics. PET-MAD's energies favour large dipoles more than r²SCAN's do, so it probably exaggerates differences between layers. The slab's free faces can set its gap. The melt's height is fixed by an assumed volume for each oxide, which the added thickness mostly repeats.", "note": "This is one small glass. Its step scatters from glass to glass by 0.6 to 1.2 V, depending on the layer, so only the mean of many is a prediction. A state's shares are of its weight inside VASP's PAW spheres, and another division would give other shares.", "zero_of_the_shifts": "The blank only adds HfO₂ to HfO₂, which should shift nothing, yet its vacuum step lies 0.41 ± 0.05 V from that of the stack with no layer, for an unknown cause. So the zero of these shifts is unsure by about that much, and those from the blank were mostly more negative than the measured ones.", "threshold_shift_of_all_cells_V": {"mean": -0.701, "standard_error": 0.078, "cells": 128, "mean_from_the_stack_with_no_layer": -0.291}, "r2SCAN": {"vacuum_step_hafnia_less_silica_eV": -0.777, "slab_gap_eV": 4.014, "highest_filled_state_shares": {"O": 0.94, "Si": 0.0, "Hf": 0.06, "Gd": 0.0}, "lowest_empty_state_shares": {"O": 0.26, "Si": 0.02, "Hf": 0.18, "Gd": 0.55}, "threshold_shift_V": -0.308, "largest_force_left_eV_per_angstrom": 0.195, "dopants": {"Gd": {"effective_coordination_number": 5.25, "oxygen_bond_angstrom": 2.287, "share_of_its_oxygens_on_Si": 0.47, "share_of_its_oxygens_on_Hf": 0.51}}, "Si_O_Si_bridges": 39, "oxygens_on_one_Si": 18, "O_O_bonds": 0}, "structure_from_the_learned_potentials": {"cell_angstrom": [10.5, 10.5, 31.0], "elements": "O O O Si O O Si O O Si Si Si O O Si Si O Si O Si O Si Si Si O O Si O Si O O O Si Si O O Si O O Si O O Si O O O O O O O O O O Si O Si Si O O Si O O O O O O O O Si O O O O O O O Hf Hf Hf Hf Hf Hf O Hf O Hf O O O O Hf O Hf O O O Hf O O Hf O O O O O O Hf Hf O O O O Hf Hf O O O O O O O O O O Hf O O O O O Hf Hf Hf Hf O Hf O Hf O O O O O Hf O O Gd O Gd Gd O O O Gd Gd Gd O O Gd O Gd O Gd O Gd O O O O Gd O O O Gd", "tags": "100100001000001110111101111100100010100001000010111100110001100001110101211222212111111212221122221122111111212121212111212221212211222212121221111111111111111111111111111111", "positions_angstrom": [[8.389, 8.256, 10.754], [1.394, 6.51, 7.616], [8.62, 4.161, 5.358], [9.737, 7.456, 11.208], [8.257, 10.079, 8.898], [5.277, 7.773, 5.83], [3.845, 8.242, 6.398], [9.301, 0.424, 6.796], [5.122, 8.302, 10.371], [4.896, 7.31, 9.109], [1.675, 0.043, 8.984], [8.517, 4.153, 8.486], [9.757, 8.275, 7.53], [2.667, 0.768, 7.947], [8.161, 9.812, 10.483], [7.921, 5.11, 11.452], [5.135, 4.774, 14.439], [6.628, 7.547, 6.684], [4.464, 5.932, 9.827], [2.701, 0.282, 11.938], [4.052, 2.129, 10.164], [3.691, 7.519, 16.478], [4.367, 3.67, 6.401], [5.449, 9.276, 11.615], [9.106, 5.846, 16.865], [9.102, 6.123, 11.879], [0.107, 2.944, 15.638], [2.102, 0.86, 16.936], [2.022, 5.938, 6.233], [6.277, 7.185, 8.251], [6.624, 10.223, 10.951], [3.202, 4.806, 6.266], [3.911, 0.792, 6.936], [8.727, 9.536, 7.448], [6.499, 2.546, 9.744], [3.847, 7.892, 8.002], [9.299, 5.661, 15.251], [3.892, 2.138, 5.978], [4.679, 3.568, 7.99], [0.535, 7.675, 8.336], [0.061, 2.708, 6.527], [6.361, 5.667, 11.735], [7.195, 4.681, 6.029], [7.486, 8.92, 6.616], [1.434, 8.998, 8.58], [0.747, 5.16, 5.516], [0.001, 8.282, 12.36], [3.81, 9.864, 6.155], [0.092, 7.166, 9.841], [8.987, 0.274, 11.491], [5.926, 8.866, 13.115], [2.871, 1.859, 12.455], [7.202, 4.192, 7.566], [10.064, 4.243, 6.178], [0.192, 6.304, 14.731], [4.676, 5.647, 11.421], [5.148, 2.332, 8.919], [7.341, 6.294, 5.967], [0.371, 0.977, 8.783], [4.156, 2.661, 11.703], [1.966, 0.093, 10.553], [2.702, 7.331, 5.644], [9.688, 4.899, 7.629], [8.979, 2.593, 8.603], [5.714, 4.137, 5.551], [8.04, 3.785, 12.347], [3.893, 4.253, 11.72], [8.216, 4.845, 9.89], [9.943, 1.676, 7.651], [1.942, 10.111, 13.189], [5.21, 1.019, 7.932], [4.19, 10.228, 11.85], [10.025, 0.766, 25.642], [10.144, 9.719, 21.955], [8.064, 3.352, 20.309], [1.276, 3.159, 23.626], [3.029, 4.576, 24.107], [1.276, 1.914, 25.214], [8.282, 7.158, 25.217], [5.387, 2.788, 17.652], [6.528, 4.577, 24.106], [9.097, 2.237, 21.475], [7.13, 1.9, 18.321], [8.375, 9.033, 21.476], [9.708, 0.072, 17.807], [0.944, 9.654, 17.435], [6.519, 9.599, 22.024], [8.287, 8.408, 23.634], [3.028, 4.327, 21.839], [1.278, 5.687, 23.826], [10.029, 9.822, 24.12], [1.28, 8.408, 23.634], [1.104, 4.752, 21.014], [8.98, 7.176, 21.129], [10.032, 8.454, 25.596], [3.027, 8.456, 25.59], [8.277, 1.911, 25.212], [3.026, 3.209, 25.582], [3.489, 7.263, 14.88], [8.176, 5.341, 21.015], [10.026, 3.207, 25.587], [4.777, 0.438, 23.823], [4.952, 9.551, 19.561], [3.956, 4.099, 17.053], [7.786, 8.731, 19.436], [1.533, 6.585, 20.854], [3.546, 5.266, 18.685], [5.997, 7.801, 18.675], [4.779, 5.691, 23.819], [9.81, 4.438, 22.023], [6.525, 3.208, 25.578], [5.165, 1.733, 21.259], [3.026, 9.824, 24.116], [4.008, 0.039, 17.975], [3.032, 6.014, 25.635], [3.148, 8.96, 16.925], [8.28, 0.434, 23.828], [9.778, 5.115, 19.56], [0.566, 8.238, 18.751], [3.022, 9.833, 21.961], [3.027, 0.768, 25.638], [1.653, 3.322, 15.206], [1.275, 0.436, 23.829], [4.775, 3.164, 23.623], [6.527, 9.825, 24.115], [10.495, 1.513, 14.86], [6.529, 6.014, 25.634], [4.414, 6.913, 19.384], [8.283, 3.159, 23.626], [8.28, 5.687, 23.823], [7.901, 0.118, 18.563], [4.803, 10.354, 21.389], [4.776, 1.914, 25.208], [4.78, 7.16, 25.213], [10.028, 6.012, 25.639], [10.029, 4.574, 24.111], [6.322, 9.735, 17.453], [1.279, 7.159, 25.218], [9.444, 3.962, 15.102], [6.53, 8.456, 25.587], [3.878, 1.8, 18.8], [4.778, 8.413, 23.631], [6.525, 0.768, 25.636], [4.861, 3.629, 21.416], [0.304, 2.393, 20.588], [8.355, 0.56, 20.548], [6.428, 10.317, 15.074], [10.438, 2.882, 17.259], [7.34, 1.877, 11.585], [3.182, 4.902, 15.23], [5.294, 7.326, 16.748], [5.455, 2.34, 12.59], [6.46, 4.726, 21.968], [9.453, 10.316, 13.805], [9.354, 7.026, 18.701], [8.554, 3.832, 18.052], [4.142, 6.713, 12.467], [6.845, 3.726, 16.603], [1.578, 2.05, 18.811], [4.846, 1.208, 16.363], [5.827, 6.789, 14.012], [7.226, 6.186, 19.237], [1.417, 8.736, 20.946], [2.764, 6.336, 17.088], [7.011, 3.597, 14.424], [5.043, 4.075, 19.429], [7.854, 5.84, 14.501], [2.117, 10.282, 19.156], [0.767, 9.352, 15.411], [2.158, 1.096, 14.843], [8.152, 9.244, 14.978], [7.592, 1.324, 14.015], [2.005, 4.189, 19.278], [1.425, 7.922, 13.953]]}, "structure_after_r2SCAN": {"cell_angstrom": [10.5, 10.5, 31.0], "elements": "O O O Si O O Si O O Si Si Si O O Si Si O Si O Si O Si Si Si O O Si O Si O O O Si Si O O Si O O Si O O Si O O O O O O O O O O Si O Si Si O O Si O O O O O O O O Si O O O O O O O Hf Hf Hf Hf Hf Hf O Hf O Hf O O O O Hf O Hf O O O Hf O O Hf O O O O O O Hf Hf O O O O Hf Hf O O O O O O O O O O Hf O O O O O Hf Hf Hf Hf O Hf O Hf O O O O O Hf O O Gd O Gd Gd O O O Gd Gd Gd O O Gd O Gd O Gd O Gd O O O O Gd O O O Gd", "tags": "100100001000001110111101111100100010100001000010111100110001100001110101211222212111111212221122221122111111212121212111212221212211222212121221111111111111111111111111111111", "positions_angstrom": [[8.418, 8.194, 10.716], [1.394, 6.51, 7.616], [8.62, 4.161, 5.358], [9.778, 7.416, 11.167], [8.257, 10.079, 8.898], [5.277, 7.773, 5.83], [3.845, 8.242, 6.398], [9.301, 0.424, 6.796], [5.14, 8.3, 10.351], [4.896, 7.31, 9.109], [1.675, 0.043, 8.984], [8.517, 4.153, 8.486], [9.757, 8.275, 7.53], [2.667, 0.768, 7.947], [8.207, 9.751, 10.467], [7.925, 5.134, 11.427], [5.23, 4.744, 14.358], [6.628, 7.547, 6.684], [4.473, 5.926, 9.814], [2.738, 0.286, 11.899], [4.059, 2.122, 10.14], [3.956, 7.529, 16.36], [4.367, 3.67, 6.401], [5.464, 9.279, 11.58], [9.456, 5.722, 16.587], [9.146, 6.1, 11.849], [0.301, 2.754, 15.482], [2.251, 0.759, 16.806], [2.022, 5.938, 6.233], [6.277, 7.185, 8.251], [6.693, 10.178, 10.967], [3.202, 4.806, 6.266], [3.911, 0.792, 6.936], [8.727, 9.536, 7.448], [6.504, 2.552, 9.728], [3.847, 7.892, 8.002], [9.567, 5.471, 14.978], [3.892, 2.138, 5.978], [4.679, 3.568, 7.99], [0.535, 7.675, 8.336], [0.061, 2.708, 6.527], [6.381, 5.726, 11.718], [7.195, 4.681, 6.029], [7.486, 8.92, 6.616], [1.434, 8.998, 8.58], [0.747, 5.16, 5.516], [0.11, 8.251, 12.256], [3.81, 9.864, 6.155], [0.115, 7.104, 9.806], [9.111, 0.194, 11.407], [5.862, 8.839, 13.077], [2.939, 1.862, 12.403], [7.202, 4.192, 7.566], [10.064, 4.243, 6.178], [0.476, 6.04, 14.39], [4.685, 5.663, 11.416], [5.148, 2.332, 8.919], [7.341, 6.294, 5.967], [0.371, 0.977, 8.783], [4.244, 2.637, 11.676], [1.933, 0.087, 10.557], [2.702, 7.331, 5.644], [9.688, 4.899, 7.629], [8.979, 2.593, 8.603], [5.714, 4.137, 5.551], [8.072, 3.785, 12.266], [4.007, 4.223, 11.708], [8.199, 4.883, 9.86], [9.943, 1.676, 7.651], [2.071, 10.093, 13.189], [5.21, 1.019, 7.932], [4.227, 10.269, 11.718], [10.425, 0.652, 25.347], [10.556, 9.61, 21.676], [8.372, 3.308, 20.089], [1.675, 3.046, 23.331], [3.428, 4.463, 23.812], [1.675, 1.8, 24.919], [8.681, 7.045, 24.922], [5.474, 2.86, 17.55], [6.927, 4.464, 23.812], [9.339, 2.195, 21.294], [7.278, 1.832, 18.08], [8.779, 8.981, 21.193], [9.98, -0.046, 17.61], [1.204, 9.531, 17.196], [6.917, 9.517, 21.753], [8.687, 8.294, 23.34], [3.403, 4.181, 21.612], [1.677, 5.573, 23.532], [10.428, 9.709, 23.825], [1.679, 8.295, 23.339], [1.487, 4.508, 20.802], [9.411, 7.134, 20.848], [10.431, 8.341, 25.301], [3.427, 8.343, 25.295], [8.676, 1.798, 24.917], [3.425, 3.096, 25.287], [3.694, 7.189, 14.803], [8.563, 5.325, 20.753], [10.426, 3.094, 25.292], [5.176, 0.325, 23.528], [5.361, 9.593, 19.294], [4.048, 4.153, 17.02], [8.123, 8.708, 19.215], [2.252, 6.258, 20.226], [3.645, 5.408, 18.734], [6.378, 7.791, 18.413], [5.178, 5.577, 23.524], [10.168, 4.418, 21.77], [6.924, 3.094, 25.283], [5.645, 1.664, 20.977], [3.425, 9.711, 23.821], [4.187, 0.029, 17.877], [3.432, 5.9, 25.34], [3.472, 9.025, 16.654], [8.679, 0.321, 23.533], [10.086, 5.053, 19.322], [0.907, 8.184, 18.601], [3.441, 9.722, 21.695], [3.426, 0.655, 25.343], [1.839, 3.227, 15.116], [1.674, 0.323, 23.534], [5.174, 3.051, 23.328], [6.926, 9.712, 23.82], [10.822, 1.315, 14.744], [6.928, 5.901, 25.339], [4.8, 6.993, 19.159], [8.682, 3.046, 23.331], [8.679, 5.574, 23.528], [8.169, 0.103, 18.35], [5.216, 10.299, 21.153], [5.175, 1.801, 24.913], [5.18, 7.047, 24.918], [10.427, 5.899, 25.344], [10.428, 4.461, 23.816], [6.771, 9.635, 17.183], [1.678, 7.046, 24.923], [9.633, 3.761, 14.903], [6.929, 8.343, 25.292], [4.067, 1.782, 18.688], [5.178, 8.299, 23.336], [6.924, 0.654, 25.341], [5.26, 3.538, 21.18], [0.609, 2.362, 20.539], [8.71, 0.534, 20.326], [6.61, 10.212, 14.912], [10.582, 2.738, 17.099], [7.488, 1.844, 11.516], [3.249, 4.916, 15.19], [5.58, 7.329, 16.507], [5.537, 2.261, 12.562], [6.86, 4.636, 21.714], [9.741, 10.146, 13.66], [9.704, 6.954, 18.383], [8.722, 3.79, 17.832], [4.059, 6.716, 12.419], [6.918, 3.791, 16.509], [1.702, 1.913, 18.66], [4.908, 1.244, 16.188], [6.031, 6.754, 14.033], [7.574, 6.15, 19.004], [1.855, 8.525, 20.693], [3.001, 6.44, 17.088], [7.088, 3.497, 14.343], [5.235, 4.138, 19.268], [8.066, 5.698, 14.352], [2.479, 10.138, 18.979], [0.896, 8.934, 15.328], [2.678, 1.164, 14.785], [8.274, 9.018, 14.629], [7.785, 1.251, 13.909], [2.251, 3.964, 19.084], [1.737, 7.75, 13.698]]}, "run_times": ["melt and quench of 2 cells with the learned potential PET-MAD, 64 runs (174 atoms): 2,160 to 6,438 s each on 4 vCPUs (AMD EPYC, Intel Xeon).", "r²SCAN relaxation in VASP, 128 runs (174 atoms): 1,332 to 7,507 s each on 16 vCPUs (AMD EPYC, Intel Xeon).", "HSE06 single point in VASP, 4 runs (174 atoms): 1,498 to 1,744 s each on 16 vCPUs (AMD EPYC)."]}